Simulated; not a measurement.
{"formula": "Y2AgAu3Al4", "space_group": "P-4m2", "property": "optical response and colour of a metal", "method": {"name": "r²SCAN", "program": "dft", "known_error": "In our tests on 21 metals, its reflectance near 633 nm missed the measured one by 4 percentage points in the median, but by 19 to 28 in copper, TiN and AuAl₂, and in an earlier test by 38 in VN."}, "notes": ["The spectrum is that of independent particles, without local fields or spin–orbit coupling. The free electrons' damping isn't calculated, but taken as 0.1 eV. The transitions between bands are smeared by 0.1 eV, and their lifetimes, which would smooth peaks and dips, are left out.", "A reflectance is a flat surface's at normal incidence, and the colour is that of its mirror reflection in daylight. They and ε are means over polarisations. The film is free-standing and has that mean ε, and the sunlight is AM1.5G. The sphere is far smaller than the wavelength, and a value for a range is a mean over photon energy. The dip is the lowest clear local minimum from 390 to 750 nm, and its place is only rough.", "r²SCAN puts the filled d bands of Au too high, so any transitions from them begin too low, in a true metal by some tenths of an eV.", "The lowest plasmon is taken as the first energy at which ε₁ rises through zero with an ε₂ under 2, or under 5 if that zero is sharp. The strongest peak of energy loss can lie far higher. Over 8 eV ε₁ often grazes zero, so the plasmon can be many eV wide, and another zero could have counted. Its energy hasn't been tested against measurement."], "values": {"unscreened_plasma_energy_of_free_electrons_eV": 5.4, "least_unscreened_plasma_energy_over_polarisations_eV": 4.51, "polarisation_of_plasmon_and_onset": "across c", "lowest_plasmon_eV": 12.27, "interband_onset_eV": null, "reflectance_percent": {"450 nm": 45, "550 nm": 43, "633 nm": 57, "650 nm": 58}, "permittivity_at_633_nm": {"ε1": -5.5, "ε2": 11}, "dip_in_reflectance": {"wavelength_nm": 390, "reflectance_percent": 39}, "interband_ε2": {"0.5 eV": 57, "0.75 eV": 31, "1 eV": 27, "1.25 eV": 19, "1.5 eV": 17, "2 eV": 9.8, "3 eV": 9.3, "5 eV": 7.3}, "plasmonic_quality_−ε1/ε2_at_633_nm": 0.52, "colour_CIELAB": {"L*": 74, "a*": 8, "b*": 2, "C*": 8}, "sunlight_absorbed_by_an_opaque_piece_percent": 38, "daylight_through_a_10_nm_film_percent": 40, "width_of_hyperbolic_range_eV": 0.0, "absorption_of_a_small_sphere_in_water_um2_per_um3": {"400 to 700 nm": 24, "700 to 1350 nm": 5.9}, "mean_interband_ε2_from_800_to_2500_nm": 28}, "structure": {"cell": {"a": 4.289, "c": 10.596}, "sites": [["Y", "2g", 0, 0.5, 0.2508], ["Ag", "1a", 0, 0, 0], ["Au", "1b", 0.5, 0.5, 0], ["Au", "2g", 0, 0.5, 0.6336], ["Al", "1c", 0.5, 0.5, 0.5], ["Al", "1d", 0, 0, 0.5], ["Al", "2g", 0, 0.5, 0.8659]], "relaxed_in": "r²SCAN", "starting_structure": "a calculated one from the Alexandria database"}, "ground_state": {"method": "r²SCAN", "program": "dft", "energy_above_hull_meV_per_atom": 0, "magnetic_order": "none"}, "notes_on_the_results": {"notes": ["The free electrons' plasma energy is 5.40 eV (5.8 across c and 4.5 along c). The plasmon is given for light polarised across c, where the crystal conducts best. That polarisation's ε₁ first rises through zero at 2.30 eV, but with an ε₂ of 11 that is too damped to count as a plasmon. The lowest zero that is sharp, or has little loss, is the plasmon at 12.27 eV.", "Up to 8 eV, the mean ε₂ of the transitions between bands has local peaks of 12 at 2.5 eV and 11 at 4.0 eV. For light polarised across c, the ε₂ of the transitions between bands is already over 1 at 0.3 eV, the lowest energy that is looked at, so no onset is given. A clear window, in which it stays under 1 just above the plasmon, is looked for only where the plasmon lies under 5 eV.", "At 633 nm, depending on the polarisation, it reflects 53% across c and 63% along c, a contrast of 10 points.", "Between 0.5 and 5 eV, a small sphere of it in water absorbs with its most prominent peak at 2.19 eV, where its cross-section for each volume is 25 μm² per μm³ and ε is −2.8 + 7.6i for the polarisation that absorbs most. By 5 eV that cross-section has risen further, to 73. The sphere's plasmon needs ε₁ near −3.5 and a small ε₂.", "From 2.89 eV to 3.62 eV, ε₁ is negative for one polarisation and positive for another, and that is the widest of several such stretches. But to count as hyperbolic it has to be larger in size than ε₂ in both, and no such range is 0.05 eV wide. Within that stretch it comes nearest at 3.40 eV, where ε is 1.6 + 10i across c and −0.37 + 10i along c."]}, "run_times": {"this_property": ["r²SCAN single point with independent-particle optics (10 atoms, 294 k-points, 67 empty bands, k·p interpolation between the k-points): 25 min on 4 vCPUs (AMD EPYC)."]}}